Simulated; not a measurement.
{"formula": "GaMo4Se8", "space_group": "F-43m", "property": "Bader charges", "method": {"name": "r²SCAN, with Bader's analysis of the density", "program": "our DFT code", "known_error": "In our tests on over 100 crystals, our DFT code's and VASP's mean charges of an element differed by 0.01 e in the median, and by about 0.3 e at most, in perchlorates, where our DFT code's match a calculation with all the electrons."}, "notes": ["Sites are numbered by element in the order of the structure's list, and are given only where an element's atoms differ by 0.05 e or more.", "A Bader charge is not an oxidation state: in a salt it's usually smaller, and in an alloy it also counts how the atoms share the space.", "Our own script averages the atoms' charges, and gives any maximum of the density on a bond between two like atoms of a non-metal or metalloid to those atoms.", "The remaining notes are on the crystal's structure and ground state.", "r²SCAN can choose the wrong magnetic order, or give one to a crystal that really has none."], "caution": "The crystal's structure or ground state is in some doubt; see the notes after the results.", "structure": {"cell": {"a": 10.252}, "sites": [["Ga", "4a", 0, 0, 0], ["Mo", "16e", 0.4007, 0.4007, 0.4007], ["Se", "16e", 0.1361, 0.1361, 0.1361], ["Se", "16e", 0.6352, 0.6352, 0.6352]], "relaxed_in": "r²SCAN", "starting_structure": "a measured one from the Crystallography Open Database"}, "values": {"mean_charges_e": {"Ga": 1.05, "Mo": 1.05, "Se": -0.66}, "charges_of_unlike_sites_e": {"Se1": -0.76, "Se2": -0.55}, "mean_basin_volumes_Å3": {"Ga": 14.7, "Mo": 14.2, "Se": 24.7}}, "ground_state": {"method": "r²SCAN", "program": "our DFT code", "energy_above_hull_meV_per_atom": 15, "magnetic_order": "ferromagnetic", "kind_of_order_is_decided_in_this_method": false}, "notes_on_the_results": {"notes": ["The remaining notes are on the crystal's structure and ground state.", "The magnetic order is undecided, since the lowest states are too close to rank with confidence.", "A distortion to a lower symmetry strains the crystal by up to 0.9% and shifts atoms by up to 0.05 Å, which is averaged out in the structure that is given.", "In r²SCAN, a gap as narrow as this crystal's is often half the real one, or less."]}, "run_times": {"this_property": ["Our DFT code, r²SCAN single point with Bader charges (13 atoms, 144 k-points, spin-polarised): 28 s on 16 vCPUs (AMD EPYC)."]}}